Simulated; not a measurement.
{"formula": "Rb2TeO4", "space_group": "Ama2", "property": "band gap", "method": {"name": "HSE06, without phonons or spin–orbit coupling, but for the values that name the coupling", "program": "dft", "known_error": "In our tests on crystals other than halides to which it gave 4 to 6 eV, HSE06 missed 14 measured band gaps by 0.4 eV on average, nearly always too narrow, and 28 edges of absorption by as much, either way."}, "notes": ["HSE06's band edges were sought on its k-mesh, at points where the ground state's bands lie at or near their edges, and where its own levels pointed to a narrower gap. So a place that symmetry doesn't fix is usually taken from those bands, and is only rough.", "The change that spin–orbit coupling makes to the gap is from HSE06 made self-consistent with it.", "Coordinates of k are in the reciprocal axes of the conventional cell."], "structure": {"cell": {"a": 8.476, "b": 10.936, "c": 6.692}, "sites": [["Rb", "4a", 0, 0, 0], ["Rb", "4b", 0.25, 0.1944, 0.4887], ["Te", "4b", 0.25, 0.3498, 0.0181], ["O", "4b", 0.25, 0.4236, 0.7731], ["O", "4b", 0.25, 0.4688, 0.2098], ["O", "8c", 0.0766, 0.2545, 0.0555]], "relaxed_in": "r²SCAN", "starting_structure": "a calculated one, made by putting other elements into a structure from the Materials Project or the Crystallography Open Database and relaxing it with the learned potential PET-OMat"}, "values": {"band_gap_eV": 4.69, "gap_type": "indirect, but nearly direct", "valence_top_at": "near k = (0, 0.48, 0)", "conduction_bottom_at": "Γ", "least_direct_gap_eV": 4.71, "least_direct_gap_at": "Γ", "band_gap_with_spin_orbit_eV": 4.7, "least_direct_gap_with_spin_orbit_eV": 4.71}, "ground_state": {"method": "r²SCAN", "program": "dft", "energy_above_hull_meV_per_atom": 15, "band_gap_eV": 3.49, "band_gap_with_spin_orbit_eV": 3.49, "magnetic_order": "none"}, "notes_on_the_results": {"notes": ["At their nearest, the two edges' k-points lie 0.28 Å⁻¹ apart.", "The remaining notes are on the crystal's structure and ground state.", "The crystal lies 15 meV per atom above another structure of this formula, one built by analogy with a form of Li₂TeO₄, in space group P4_122."]}, "run_times": {"this_property": ["HSE06 single point with band energies, 2 runs (14 atoms): 17 s (18 k-points, bands at 1 k-point) and 19 s (3×3×3 k-mesh, bands at 6 k-points) on 16 vCPUs.", "HSE06+SOC single point with band energies (14 atoms, 18 k-points, bands at 1 k-point): 2.5 min on 16 vCPUs (Intel Xeon).", "Together these used 50 vCPU-minutes."]}}